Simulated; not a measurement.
{"formula": "Sb2S3", "space_group": "Pnma", "property": "point defect", "of": {"defect": "interstitial S"}, "method": {"name": "r²SCAN+rVV10 supercell at one k-point, searched from several starting structures in PBEsol, corrected for its size, and set against HSE06's band edges, with the energies of the states that are stable or nearly so from a larger supercell of 120 atoms", "program": "VASP 6.6.1, with our DFT code for the band edges and the permittivity, and pydefect 0.10.1 for the correction", "known_error": "This sort of defect wasn't checked systematically, but donors' levels deeper than 0.1 eV were 0.4 eV from measured ones on average, and anion vacancies' 0.6 eV; formation energies were 0.5 eV off for Schottky and Frenkel pairs, nearly all in halides, and a like calculation of neutral oxygen vacancies was 0.8 eV off; those tests had no larger supercell."}, "notes": ["Charges from +4 to −2 were calculated, in a supercell of 60 atoms whose images lie 11.2 Å apart. There, at one mean-value k-point, away from Γ, VASP relaxed 55 defect structures with PBEsol, and then, with r²SCAN+rVV10, the best at each charge that the defect held. A relaxation stops, often at its first step in the second functional, once it is predicted to gain under 4 meV more in the first or 8 meV in the second, and that gain is counted. One that runs out of steps may have up to 50 meV left. The size correction (after Kumagai and Oba) uses a static permittivity of 11 to 123 by axis.", "Each charge's spin was chosen in PBEsol, at a k-point that splits degenerate levels, so a higher one may be the true one. Only its likeliest places were calculated, so a lower one may have been missed. Only the nearest neighbours are listed, so longer bonds may be left out.", "The remaining notes are on the crystal's structure and ground state.", "The gap in r²SCAN+rVV10 is typically 20 to 30% too narrow, by our tests."], "caution": "Some of these results are doubtful; see the notes after them.", "values": {"host_band_gap_eV": 1.82, "stable_charges": [4, 0, -2], "further_charges_may_be_stable": true, "transition_levels": [{"charges": "+4/0", "above_valence_band_eV": 0.55, "below_conduction_band_eV": 1.28}, {"charges": "0/-2", "above_valence_band_eV": 1.2, "below_conduction_band_eV": 0.63}], "formation_energy_with_fermi_level_at_valence_band_top_eV": {"+4": -1.22, "+3": -0.58, "+2": 0.04, "+1": 0.87, "0": 0.98, "-2": 3.37}, "formation_energy_with_fermi_level_in_mid_gap_eV": 0.98, "growth_for_these_energies": {"favours_the_defect": "most", "chemical_potentials_from_elements_at_0_K_eV": {"S": 0.0}, "in_equilibrium_with": ["elemental S"]}, "opposite_growth": {"chemical_potentials_from_elements_at_0_K_eV": {"S": -0.53}, "in_equilibrium_with": ["elemental Sb"], "adds_to_formation_energy_eV": 0.53}, "capture_of_a_carrier": {"charge_before": 4, "captures": "electron", "zero_phonon_line_eV": 1.19, "relaxation_energy_eV": 0.3, "mean_phonon_energy_meV": 30, "huang_rhys_factor": 10.0, "classical_barrier_to_nonradiative_capture_eV": 0.66, "emission_peak_if_radiative_eV": 0.89, "emission_width_at_300_K_eV": 0.31}}, "structure": {"cell": {"a": 11.479, "b": 3.842, "c": 11.215}, "sites": [["Sb", "4c", 0.0289, 0.25, 0.1732], ["Sb", "4c", 0.3526, 0.25, 0.965], ["S", "4c", 0.0496, 0.25, 0.6223], ["S", "4c", 0.2045, 0.25, 0.3091], ["S", "4c", 0.376, 0.25, 0.5608]], "relaxed_in": "r²SCAN+rVV10", "starting_structure": "a calculated one from the Materials Project"}, "ground_state": {"method": "r²SCAN+rVV10", "program": "our DFT code", "energy_above_hull_meV_per_atom": 0, "magnetic_order": "none"}, "notes_on_the_results": {"notes": ["Aligned by the mean electrostatic potential, HSE06's valence-band top lies 0.21 eV below r²SCAN+rVV10's, and its conduction-band bottom 0.17 eV above r²SCAN+rVV10's, whose gap is 1.45 eV with the supercell's settings. These values leave out spin–orbit coupling, which narrows the ground state's gap by 0.05 eV. Unless it is said below, a deep level stays put while those edges move, so its depth changes by that edge's shift.", "With r²SCAN+rVV10, VASP also relaxed the states that are stable or nearly so in a larger supercell, of 120 atoms whose images lie 16.0 Å apart, and corrected them likewise. That changed their energies by +0.26 eV at +4, +0.15 eV at +3, +0.10 eV at +2, −0.05 eV at +1, −0.07 eV at 0 and −0.13 eV at −2. The results include those changes, while the structures, the relaxation that follows a capture and any other state's energy are the first cell's. Counting from the valence-band top, the first cell alone gave (+4/0) at 0.63 eV; (0/−2) unsettled at 1.23 eV.", "The level (+4/0) takes more than one electron at once (negative U), and there the charge +3 lies 0.09 eV higher, +2 lies 0.15 eV higher and +1 lies 0.44 eV higher. The level (0/−2) is where those two charges cross, but the charge −1 may be stable between them, since the search for a trapped hole found only one that has at most a quarter of its orbital on any one atom, and whose depth this method can't give. The charge of 0 may not be stable at all, since the state at a charge of −1 may lie lower.", "At a charge of −2, it has 4 Sb at 2.52 to 2.78 Å and 2 S at 2.85 to 2.90 Å. At a charge of 0, it has 1 S at 2.03 Å, and one S atom has moved 1.1 Å away from it. At a charge of +4, it has 2 S at 2.00 to 2.04 Å.", "At a charge of +2 it or the atoms near it can rearrange, but the best such structure that was found misses being stable by 0.15 eV where it comes nearest: it has 2 S at 2.08 Å.", "At a charge of +4 the defect can capture an electron from the conduction-band bottom, which frees 1.19 eV. The atoms then move, by 3.7 amu^½ Å in mass-weighted distance, and give 0.30 eV to phonons, so the emission peaks at 0.89 eV. Of that relaxation, 0.06 eV is the correction for the cell's size, mostly for the ions' polarisation beyond it. The motion and its forces are only those within the cell. By the forces that set off that motion, the phonons' mean energy is 30 meV, and so the Huang–Rhys factor is 10. That makes the band 0.22 eV wide at half its height in the cold, and 0.31 eV at 300 K. The two states' parabolas cross 0.66 eV up, which is the classical barrier to capture without light. Any error in HSE06's gap passes into these energies. This capture is at the level (+4/+3), 0.64 eV above the valence-band top and 1.19 eV below the conduction-band bottom. That isn't among the levels above, since the state at a charge of +3 misses being stable by 0.09 eV where it comes nearest. In that state, with one unpaired electron and 46% of the atoms' spin on two S and one Sb, it has 2 S at 2.06 Å. Stiff modes rule the phonons' mean energy, so the Huang–Rhys factor is a lower bound. In our tests in GaN, this method's emission peaks were 0.15 to 0.9 eV too low.", "At a charge of +4 at least one starting structure didn't settle, or rearranged the whole cell, and is left out.", "These further numbers aren't settled. A state at a charge of −1 isn't counted, since a carrier might trap itself more deeply. If it is counted, then by r²SCAN+rVV10's own states, at +4, +3, +2, +1, 0, −1 and −2, the metastable (−1/−2) lies 0.33 eV above the valence-band top. A carrier in a wide orbital is counted from its band edge there, and moves with it from r²SCAN to HSE06. The energy of an electron in a wide orbital depends on the cell. At its one k-point, the perfect crystal's lowest empty level lies 0.32 eV above the conduction-band bottom. At a charge of −1 the search for a trapped hole found one that is bound by 0.28 eV, but only 22% of it lies on its leading atom. The distortion that traps the hole costs 0.46 eV, so that its light would peak at 1.09 eV.", "With the Fermi level less than 0.30 eV above the valence-band top, or less than 0.14 eV below the conduction-band bottom, its energy is below zero, so it would form until it had pushed the Fermi level back.", "The remaining notes are on the crystal's structure and ground state.", "The crystal's relaxation began in space group Pmn2_1 with 20 atoms in the primitive cell, and ended within 0.03 Å of the higher symmetry of space group Pnma.", "Only estimates put some other structures of this formula higher, so one may still be lower. They rest partly on a stored DFT result in ABINIT's r²SCAN, shifted by a fit to the scale of our DFT code's r²SCAN+rVV10, and partly on a structure that a learned potential relaxed, and DFT didn't."]}, "run_times": {"this_property": ["Our DFT code, r²SCAN single point, 2 runs (20 atoms): 13 s (20 k-points) and 20 s (90 k-points) on 4 vCPUs (AMD EPYC).", "Our DFT code, r²SCAN single point with band energies (20 atoms, 20 k-points, bands at 59 k-points): 11 s on 16 vCPUs (AMD EPYC).", "Our DFT code, r²SCAN single point with band energies, 5 runs (20 atoms): from 13 s (20 k-points, bands at 4 k-points) to 18 s (48 k-points, bands at 4 k-points) on 4 vCPUs (AMD EPYC), summing to 80 s.", "Our DFT code, HSE06 single point with band energies (20 atoms, 32 k-points, bands at 2 k-points): 1.9 min on 32 vCPUs (AMD EPYC).", "Our DFT code, r²SCAN DFPT Γ-point phonons, permittivity and Born charges with their ground state (20 atoms, 32 k-points, 32-point k-mesh for the density and further k-points of its own for the field's response): 2.4 min on 16 vCPUs (AMD EPYC).", "Our DFT code, r²SCAN DFPT Γ-point phonons with their ground state (20 atoms, 126 k-points): 2.1 min on 16 vCPUs (AMD EPYC).", "pydefect, finite-size charge corrections, 59 runs: 2 to 4 s each on 4 vCPUs (AMD EPYC), summing to 2.5 min.", "Its runs, timed or not, include those on the perfect crystal, and any on an element, but not those behind its hull of competing phases."]}}